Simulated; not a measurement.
{"material": "amorphous SiO₂/largely crystalline HfO₂ with an oxide layer of 50% P and 50% Zr", "family": "dipole layers between amorphous silica and largely crystalline hafnia", "design": {"dopant": "Zr", "codopant": "P", "share": 50}, "added_cations_1e14_per_cm2": {"P": 3.63, "Zr": 3.63}, "method": "Learned potentials made this structure. NEP89 quenched the two films, and PET-MAD relaxed them, and then, with every mass set to 25 u, melted the middle of the stack at 5000 K, held it at 3200 K for 4.5 ps, cooled it to 1400 K in 9 ps and then to 100 K, and relaxed it. r²SCAN at 500 eV (PAW, Γ point, dipole correction) then relaxed it for up to 12 steps, towards 0.12 eV/Å. Atoms tagged 0 stayed where the potentials put them, and those tagged 2 moved as one body. The undoped stacks' and crystalline oxides' values were calculated beforehand in the DFT code, with the same PAW files. A threshold shift is the vacuum step of a blank, which is the same stack with a layer of HfO₂, less this stack's. In trials with P alone, no chain of bonds joined the silica to the hafnia in 3 of 16 cells. The shift of such a cell is that of two separate faces with the oxide between them, and not of a bonded gate stack.", "check_against_measurements": "This method missed its check: for six elements, differences between mean shifts were 0.32 V off, where 0.25 was allowed and predicting no change gives 0.44. That supports a large change's direction, and not its size. The other quantities are unchecked. No measured shift was compared for P. No measured shift was compared for Zr.", "limits": "There is no silicon channel, gate metal or fixed charge, and the layer was put at the interface by hand. The potentials have no explicit long-range electrostatics. PET-MAD's energies favour large dipoles more than r²SCAN's do, so it probably exaggerates differences between layers. The slab's free faces can set its gap. The melt's height is fixed by an assumed volume for each oxide, which the added thickness mostly repeats.", "note": "This is one small glass. Its step scatters from glass to glass by 0.6 to 1.2 V, depending on the layer, so only the mean of many is a prediction. A state's shares are as the DFT code divides it among the atoms, and another division would give other shares.", "zero_of_the_shifts": "The blank only adds HfO₂ to HfO₂, which should shift nothing, yet its vacuum step lies 0.26 ± 0.05 V from that of the stack with no layer, for an unknown cause. So the zero of these shifts is unsure by about that much, and those from the blank were mostly more negative than the measured ones.", "threshold_shift_of_all_cells_V": {"mean": -0.347, "standard_error": 0.082, "cells": 127, "mean_from_the_stack_with_no_layer": -0.082}, "r2SCAN": {"vacuum_step_hafnia_less_silica_eV": -1.183, "slab_gap_eV": 4.173, "highest_filled_state_shares": {"O": 0.94, "Si": 0.0, "Hf": 0.05, "P": 0.0, "Zr": 0.01}, "lowest_empty_state_shares": {"O": 0.37, "Si": 0.0, "Hf": 0.49, "P": 0.0, "Zr": 0.14}, "threshold_shift_V": -0.443, "largest_force_left_eV_per_angstrom": 0.102, "dopants": {"P": {"effective_coordination_number": 3.99, "oxygen_bond_angstrom": 1.537, "share_of_its_oxygens_on_Si": 0.06, "share_of_its_oxygens_on_Hf": 0.81}, "Zr": {"effective_coordination_number": 4.67, "oxygen_bond_angstrom": 2.05, "share_of_its_oxygens_on_Si": 0.32, "share_of_its_oxygens_on_Hf": 0.58}}, "Si_O_Si_bridges": 43, "oxygens_on_one_Si": 10, "O_O_bonds": 0}, "structure_from_the_learned_potentials": {"cell_angstrom": [10.5, 10.5, 30.0], "elements": "O Si O O O O O O O O O O O Si Si Si O O Si Si O O O O Si Si O Si Si O Si O Si O O O O Si O Si Si O O O Si O O O O O Si O O O O O O O Si O Si O Si O O Si Si Si Si O O O O Hf O O O Hf O O O Hf O O Hf O O Hf Hf O O Hf O O O O Hf O O O O Hf Hf O Hf O Hf Hf O Hf O O O Hf O O Hf O O Hf O O O Hf Hf O Hf O O O O Hf Hf O O Hf O O O O O Hf O O O P Zr O O O O O O Zr O P O O O O P P O O O O O O Zr Zr", "tags": "10011000111011110011001000001110011011000111110101101001111000011100110012112122211122112221111112212122222121121222112122112111221221122111222111111111111111111111111111", "positions_angstrom": [[10.114, 10.4, 12.163], [8.002, 7.991, 6.21], [7.133, 3.147, 7.58], [7.842, 6.571, 9.604], [9.231, 8.17, 13.099], [8.863, 3.274, 5.673], [6.727, 7.056, 5.823], [1.797, 2.548, 8.66], [7.945, 7.096, 15.341], [5.987, 3.621, 11.289], [1.906, 6.103, 10.913], [3.029, 1.208, 6.746], [0.15, 7.44, 15.368], [3.828, 0.515, 12.202], [5.762, 2.299, 13.721], [2.31, 7.539, 11.494], [7.755, 9.486, 5.548], [6.931, 1.698, 5.324], [2.853, 5.572, 13.382], [0.698, 1.08, 11.947], [6.109, 5.636, 7.956], [7.339, 0.576, 7.684], [0.664, 4.253, 9.844], [2.779, 5.827, 8.561], [5.842, 5.8, 6.369], [6.678, 1.872, 8.451], [9.803, 2.257, 8.128], [6.895, 0.259, 6.125], [4.473, 9.147, 9.796], [2.898, 7.155, 12.966], [9.369, 7.208, 14.414], [10.271, 7.116, 8.341], [10.006, 3.238, 6.81], [0.157, 1.72, 10.556], [4.426, 1.943, 12.796], [5.298, 10.439, 6.128], [5.311, 5.883, 10.468], [4.701, 4.553, 11.148], [10.113, 4.796, 7.256], [2.876, 5.554, 6.962], [8.895, 7.682, 8.999], [7.276, 1.942, 9.968], [6.968, 1.742, 12.751], [4.66, 10.362, 10.922], [9.952, 8.842, 11.796], [8.882, 10.447, 18.424], [8.03, 8.326, 7.794], [3.424, 4.015, 10.282], [1.516, 6.285, 6.376], [2.266, 0.671, 11.76], [7.315, 2.693, 11.433], [4.183, 9.732, 8.293], [5.072, 9.174, 16.205], [0.881, 2.665, 6.161], [4.234, 6.1, 6.238], [9.261, 8.587, 10.326], [0.969, 8.351, 11.699], [3.266, 8.292, 10.449], [2.168, 4.966, 9.827], [3.01, 3.944, 6.768], [10.464, 6.344, 6.917], [6.355, 4.455, 5.553], [4.367, 0.51, 7.331], [9.105, 5.701, 13.79], [8.682, 3.473, 11.831], [6.23, 6.566, 9.337], [2.219, 2.569, 7.08], [7.271, 3.165, 5.968], [0.361, 2.701, 9.343], [5.71, 8.127, 9.458], [9.401, 7.14, 5.911], [5.075, 1.674, 8.234], [7.581, 10.148, 20.491], [9.148, 10.058, 24.248], [3.62, 7.543, 20.986], [0.686, 7.524, 21.045], [5.648, 8.594, 22.855], [9.187, 4.194, 20.742], [2.148, 0.817, 22.668], [2.149, 3.342, 22.857], [7.398, 0.851, 24.624], [6.61, 8.081, 16.606], [5.571, 2.835, 19.117], [7.382, 7.602, 21.039], [7.397, 7.476, 23.145], [3.896, 6.102, 24.616], [7.323, 4.655, 20.989], [9.156, 1.05, 20.328], [2.148, 10.059, 24.25], [3.899, 8.91, 24.676], [9.146, 0.812, 22.665], [5.556, 7.815, 20.207], [10.257, 9.806, 20.442], [9.169, 3.588, 15.039], [0.648, 1.589, 17.596], [9.201, 5.997, 19.62], [5.651, 2.76, 17.11], [3.898, 0.852, 24.62], [2.148, 8.592, 22.858], [5.358, 6.004, 19.452], [5.649, 6.068, 22.663], [2.184, 2.739, 20.47], [3.898, 2.227, 23.149], [9.148, 3.337, 22.86], [5.648, 4.811, 24.245], [7.395, 3.662, 24.675], [3.896, 7.478, 23.147], [1.78, 9.452, 20.488], [7.397, 8.91, 24.672], [9.718, 3.094, 17.035], [3.378, 4.573, 20.67], [0.399, 3.659, 24.675], [2.158, 0.769, 19.972], [5.649, 10.06, 24.248], [9.15, 8.589, 22.857], [0.395, 6.1, 24.625], [8.672, 8.55, 19.813], [5.438, 1.646, 15.222], [9.151, 6.061, 22.664], [5.432, 4.357, 20.501], [2.142, 6.066, 22.666], [3.899, 3.661, 24.674], [0.762, 4.559, 20.727], [2.016, 6.101, 20.481], [0.398, 7.472, 23.15], [6.615, 0.904, 17.816], [7.58, 4.892, 15.126], [0.549, 2.141, 13.135], [0.399, 8.908, 24.676], [7.397, 6.103, 24.616], [7.527, 2.084, 21.045], [2.148, 4.81, 24.248], [7.397, 2.224, 23.15], [0.192, 2.2, 21.08], [7.222, 3.84, 16.805], [0.398, 2.224, 23.149], [5.648, 3.344, 22.854], [1.943, 8.603, 18.757], [9.517, 5.239, 17.238], [4.129, 2.164, 21.084], [5.651, 0.818, 22.668], [9.148, 4.809, 24.248], [0.396, 0.849, 24.62], [4.069, 4.863, 12.594], [7.803, 9.681, 16.314], [4.16, 5.711, 16.232], [1.522, 7.904, 16.933], [4.916, 9.754, 19.976], [3.88, 10.086, 13.538], [2.43, 3.12, 18.524], [9.193, 2.958, 19.075], [9.783, 7.711, 18.016], [2.227, 9.417, 15.99], [5.779, 0.924, 20.41], [3.094, 1.682, 16.611], [10.0, 6.2, 18.325], [3.311, 6.712, 17.007], [3.404, 5.481, 14.921], [1.037, 6.058, 18.479], [1.209, 3.515, 16.376], [1.893, 2.432, 17.25], [7.97, 0.371, 17.251], [8.634, 1.484, 16.472], [6.939, 8.152, 18.551], [5.608, 6.259, 15.982], [1.4, 4.888, 13.327], [4.366, 4.338, 16.871], [6.239, 3.838, 14.136], [3.814, 10.448, 15.462], [10.136, 3.891, 13.242]]}, "structure_after_r2SCAN": {"cell_angstrom": [10.5, 10.5, 30.0], "elements": "O Si O O O O O O O O O O O Si Si Si O O Si Si O O O O Si Si O Si Si O Si O Si O O O O Si O Si Si O O O Si O O O O O Si O O O O O O O Si O Si O Si O O Si Si Si Si O O O O Hf O O O Hf O O O Hf O O Hf O O Hf Hf O O Hf O O O O Hf O O O O Hf Hf O Hf O Hf Hf O Hf O O O Hf O O Hf O O Hf O O O Hf Hf O Hf O O O O Hf Hf O O Hf O O O O O Hf O O O P Zr O O O O O O Zr O P O O O O P P O O O O O O Zr Zr", "tags": "10011000111011110011001000001110011011000111110101101001111000011100110012112122211122112221111112212122222121121222112122112111221221122111222111111111111111111111111111", "positions_angstrom": [[10.095, 10.324, 12.15], [8.002, 7.991, 6.21], [7.133, 3.147, 7.58], [7.858, 6.56, 9.611], [9.103, 8.03, 12.935], [8.863, 3.274, 5.673], [6.727, 7.056, 5.823], [1.797, 2.548, 8.66], [7.72, 6.872, 15.033], [5.95, 3.525, 11.252], [1.978, 6.066, 10.896], [3.029, 1.208, 6.746], [-0.039, 7.146, 15.133], [3.738, 0.414, 12.025], [5.622, 2.077, 13.603], [2.306, 7.514, 11.488], [7.755, 9.486, 5.548], [6.931, 1.698, 5.324], [2.747, 5.469, 13.256], [0.673, 0.99, 11.862], [6.109, 5.636, 7.956], [7.339, 0.576, 7.684], [0.665, 4.235, 9.859], [2.779, 5.827, 8.561], [5.842, 5.8, 6.369], [6.678, 1.872, 8.451], [9.803, 2.257, 8.128], [6.895, 0.259, 6.125], [4.479, 9.104, 9.76], [2.848, 7.084, 12.966], [9.177, 6.992, 14.185], [10.271, 7.116, 8.341], [10.006, 3.238, 6.81], [0.092, 1.688, 10.521], [4.291, 1.822, 12.662], [5.298, 10.439, 6.128], [5.354, 5.83, 10.478], [4.698, 4.5, 11.114], [10.113, 4.796, 7.256], [2.876, 5.554, 6.962], [8.895, 7.682, 8.999], [7.262, 1.844, 9.945], [6.858, 1.568, 12.657], [4.699, 10.34, 10.824], [9.916, 8.782, 11.744], [8.665, 10.102, 18.004], [8.03, 8.326, 7.794], [3.437, 3.972, 10.223], [1.516, 6.285, 6.376], [2.206, 0.572, 11.51], [7.252, 2.563, 11.402], [4.183, 9.732, 8.293], [4.771, 8.876, 15.982], [0.881, 2.665, 6.161], [4.234, 6.1, 6.238], [9.244, 8.633, 10.266], [0.921, 8.26, 11.651], [3.267, 8.288, 10.46], [2.18, 4.932, 9.806], [3.01, 3.944, 6.768], [10.464, 6.344, 6.917], [6.355, 4.455, 5.553], [4.367, 0.51, 7.331], [8.972, 5.482, 13.586], [8.634, 3.31, 11.75], [6.248, 6.534, 9.341], [2.219, 2.569, 7.08], [7.271, 3.165, 5.968], [0.352, 2.691, 9.338], [5.701, 8.078, 9.435], [9.401, 7.14, 5.911], [5.075, 1.674, 8.234], [7.279, 9.656, 20.051], [8.806, 9.522, 23.795], [3.306, 7.068, 20.561], [0.324, 7.032, 20.6], [5.305, 8.058, 22.402], [8.886, 3.763, 20.331], [1.806, 0.281, 22.215], [1.806, 2.806, 22.403], [7.056, 0.315, 24.171], [6.324, 7.793, 16.276], [5.26, 2.443, 18.771], [7.052, 7.088, 20.625], [7.055, 6.939, 22.691], [3.554, 5.566, 24.162], [7.028, 4.185, 20.609], [8.83, 0.586, 19.9], [1.806, 9.523, 23.796], [3.557, 8.374, 24.222], [8.804, 0.275, 22.212], [5.244, 7.405, 19.794], [9.95, 9.363, 20.079], [8.896, 3.283, 14.717], [0.316, 1.246, 17.068], [8.884, 5.53, 19.156], [5.543, 2.458, 16.803], [3.556, 0.316, 24.166], [1.806, 8.056, 22.404], [5.099, 5.579, 19.068], [5.306, 5.532, 22.21], [1.85, 2.296, 20.009], [3.555, 1.691, 22.696], [8.805, 2.801, 22.406], [5.306, 4.275, 23.792], [7.052, 3.125, 24.221], [3.554, 6.942, 22.693], [1.461, 9.06, 20.145], [7.054, 8.373, 24.218], [9.375, 2.75, 16.676], [3.065, 4.126, 20.241], [0.057, 3.122, 24.221], [1.776, 0.335, 19.492], [5.306, 9.524, 23.795], [8.807, 8.052, 22.403], [0.053, 5.564, 24.171], [8.398, 8.06, 19.496], [5.28, 1.309, 15.03], [8.809, 5.525, 22.21], [5.13, 3.971, 20.147], [1.8, 5.53, 22.212], [3.556, 3.125, 24.221], [0.458, 4.11, 20.252], [1.709, 5.651, 20.014], [0.055, 6.936, 22.696], [6.362, 0.53, 17.566], [7.447, 4.688, 14.959], [0.612, 2.014, 13.084], [0.056, 8.372, 24.223], [7.055, 5.566, 24.163], [7.188, 1.588, 20.604], [1.805, 4.274, 23.794], [7.054, 1.688, 22.697], [-0.139, 1.74, 20.643], [7.101, 3.569, 16.627], [0.056, 1.687, 22.695], [5.305, 2.808, 22.401], [1.656, 8.171, 18.436], [9.191, 4.971, 16.725], [3.754, 1.634, 20.637], [5.308, 0.282, 22.214], [8.806, 4.273, 23.795], [0.053, 0.313, 24.167], [4.039, 4.811, 12.547], [7.502, 9.376, 15.932], [3.996, 5.394, 16.089], [1.38, 7.512, 16.615], [4.574, 9.32, 19.52], [3.703, 9.888, 13.275], [2.082, 2.738, 18.08], [8.882, 2.548, 18.674], [9.463, 7.363, 17.69], [1.987, 9.076, 15.678], [5.448, 0.493, 19.936], [2.732, 1.404, 16.108], [9.681, 5.846, 17.884], [3.228, 6.388, 16.956], [3.114, 5.282, 14.839], [0.71, 5.648, 18.017], [0.871, 3.261, 15.965], [1.544, 2.128, 16.77], [7.691, 0.03, 16.898], [8.238, 1.187, 16.086], [6.657, 7.749, 18.188], [5.427, 5.926, 15.744], [1.301, 4.801, 13.103], [4.194, 3.986, 16.629], [6.032, 3.595, 14.09], [3.536, 10.157, 15.207], [10.089, 3.719, 13.118]]}, "run_times": ["melt and quench of 2 cells with the learned potential PET-MAD, 64 runs (170 atoms): 2,089 to 5,265 s each on 4 vCPUs (AMD EPYC, Intel Xeon).", "r²SCAN relaxation, 128 runs (170 atoms): 126 to 1,198 s each on 16 vCPUs (AMD EPYC, Intel Xeon).", "HSE06 single point, 4 runs (170 atoms): 763 to 935 s each on 16 vCPUs (Intel Xeon)."]}